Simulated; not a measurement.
{"formula": "Ni0.746Al0.254", "space_group": "Fm-3m", "property": "random alloy", "of": {"alloy": "Ni1-xAlx", "x": 0.254}, "method": {"name": "r²SCAN on a special quasirandom cell of 63 atoms, at 0 K and without the entropy of mixing", "program": "The DFT code, and icet 4.0 for the arrangement", "known_error": "In our tests on eight alloys of two metals, the mixing energy missed the measured or fitted one by 17 meV per atom on average, and by 48 in Cu–Au."}, "notes": ["The cell's spins were started in the ferromagnetic order that was found for Ni. No other start was tried, so a lower state may exist, and a real alloy's spins may be disordered. The mixing energy is taken from each end member's own lowest state, which for Al has no moments.", "In our tests on metals, r²SCAN made strong magnets' moments 14% too large on average, and gave moments to many that have no magnetic order, which can also shift a mixing energy.", "The distances are means over each shared site's 12 nearest atoms.", "The formation energy is relative to ferromagnetic fcc Ni and fcc Al.", "Our list of phases has no other structure of this formula, so none was compared."], "structure": {"cell": {"a": 3.546}, "sites": [[{"Ni": 0.746, "Al": 0.254}, "4a", 0, 0, 0]], "relaxed_in": "r²SCAN", "starting_structure": "one between the relaxed Ni and Al, both begun in the structure of Ni, which is a measured one from the Crystallography Open Database"}, "values": {"mixing_energy_meV_per_atom": -294.6, "interaction_parameter_eV_per_shared_site": -1.555, "formation_energy_eV_per_atom": -0.295, "net_spin_moment_μB_per_atom": 0.24, "mean_sizes_of_spin_moments_in_atomic_spheres_μB": {"Ni": 0.36}, "density_g_per_cm3": 7.54, "volume_Å3_per_atom": 11.15, "volume_above_vegards_law_percent": -5.1, "mean_nearest_neighbour_distances_Å": {"Ni–Ni": 2.5, "Ni–Al": 2.49, "Al–Al": 2.68}}, "ground_state": {"method": "r²SCAN", "program": "dft", "energy_above_hull_meV_per_atom": 134}, "notes_on_the_results": {"notes": ["Among measured and predicted phases the hull is of Ni3Al (Pm-3m) and Ni2Al (Pmma), and lies 429 meV per atom below the end members in this structure, from which the mixing energy is taken.", "The mixing energy takes the end members on their usual meshes, and would be −294.6 meV per atom with them on the cell's own k-points. In our tests on small cells of metals, the k-points left errors of up to 4 meV per atom in the mixing energy.", "The structure is the supercell's average, in Ni's symmetry, and the atoms lie up to 0.24 Å from its sites. A learned potential took the relaxation's first steps, and DFT finished it."]}, "run_times": {"this_property": ["r²SCAN single point, 15 runs: from 1 s (1 atom, 9×9×9 k-mesh, spin-polarised) to 61 s (1 atom, 9,450 k-points, spin-polarised) on 4 vCPUs, summing to 2.4 min.", "r²SCAN single point (63 atoms, 150 k-points, spin-polarised): 43 min on 32 vCPUs (AMD EPYC).", "r²SCAN relaxation, 7 runs: from 1 s (1 atom, 13×13×13 k-mesh, 2 steps) to 24 s (2 atoms, 4,000 k-points, spin-polarised, 5 steps) on 4 vCPUs, summing to 63 s.", "r²SCAN relaxation, 2 runs (spin-polarised, 5 steps): 27 s (2 atoms, 10,976 k-points) and 2.7 h (63 atoms, 4×4×4 k-mesh) on 16 vCPUs.", "r²SCAN single point with band energies, 2 runs (1 atom): 1 s (14×14×14 k-mesh, bands at 376 k-points) and 10 s (27×27×27 k-mesh, bands at 572 k-points, spin-polarised) on 4 vCPUs.", "The learned potential PET-MAD, first guess at the structure, which DFT may not use (1 atom): 12 s on 4 vCPUs (Intel Xeon).", "The learned potential PET-OMat, relaxations of the shaken end members, with the choice of their supercell (63 atoms): 40 s on 4 vCPUs (Intel Xeon).", "icet and the learned potential PET-OMat, search for a special quasirandom structure, and its relaxation to start DFT from (63 atoms): 39 s on 4 vCPUs (Intel Xeon).", "Together these used 67 vCPU-hours.", "Its runs, timed or not, include those on its pure end members."]}}